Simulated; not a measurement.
{"formula": "Cu2AlF6", "space_group": "Pnnm", "property": "electric field gradients and quadrupole couplings", "method": {"name": "r²SCAN+U (U = 3 eV on Cu)", "program": "dft", "known_error": "In our tests on 74 crystals, none a known magnet or with a U, 83 quadrupole couplings lay typically 10% from the measured ones, but small ones can be far off, and in four salts with nearly degenerate d orbitals Fe's Mössbauer splittings were mostly 1.6 to 3 times too large."}, "notes": ["The gradients are for atoms at rest. Vzz is the tensor's principal value of largest size. A coupling is the size of eQVzz/h, for the isotope's tabulated quadrupole moment Q (Stone, IAEA, INDC(NDS)-0833, 2021). A site's number counts its element's sites in the structure's order.", "The gradients are those of the magnetic state, whose order, uneven filling of the orbitals or slight distortion can give a site a gradient or an asymmetry that the structure's symmetry forbids. Where it makes a site's atoms differ, the largest is given. An NQR line leaves out the hyperfine field of that order, which would split it.", "The remaining notes are on the crystal's structure and ground state.", "In our tests on five chlorides and bromides, the gap in r²SCAN with a U was up to 1.5 eV too narrow. We have tested no fluoride, whose gap may be several eV too narrow.", "r²SCAN+U can choose the wrong magnetic order, or give one to a crystal that really has none."], "caution": "The crystal's structure or ground state is in some doubt; see the notes after the results.", "structure": {"cell": {"a": 4.868, "b": 5.328, "c": 8.431}, "sites": [["Cu", "4e", 0, 0, 0.1937], ["Al", "2c", 0, 0.5, 0], ["F", "4g", 0.1709, 0.1945, 0], ["F", "8h", 0.2238, 0.624, 0.1517]], "relaxed_in": "r²SCAN+U (U = 3 eV on Cu)", "starting_structure": "a calculated one from the Alexandria database"}, "values": {"sites": {"Cu": {"Vzz_1e21_V_per_m2": -11.5, "asymmetry": 0.04, "Vzz_axis": "at 82° to its shortest bond (to F)", "isotope": "63Cu", "quadrupole_coupling_size_MHz": 61.1, "highest_NQR_line_MHz": 30.6}, "Al": {"Vzz_1e21_V_per_m2": 0.46, "asymmetry": 0.12, "isotope": "27Al", "quadrupole_coupling_size_MHz": 1.64, "highest_NQR_line_MHz": 0.49}, "F1": {"Vzz_1e21_V_per_m2": -6.0, "asymmetry": 0.13}, "F2": {"Vzz_1e21_V_per_m2": 8.68, "asymmetry": 0.78}}}, "ground_state": {"method": "r²SCAN+U", "program": "dft", "energy_above_hull_meV_per_atom": 93, "magnetic_order": "ferromagnetic", "kind_of_order_is_decided_in_this_method": false}, "notes_on_the_results": {"notes": ["Among the atoms of Cu, Vzz lies along 2 different directions.", "By Löwdin's projections, Cu's d orbitals hold 9.54 electrons, and dxy + dx²−y² − (dxz + dyz)/2 − dz² is −0.42, with z along the axis of Vzz. These counts move charge from anions to cations, so they compare only between sites with like neighbours, and to about 0.03 electron. A positive imbalance makes Vzz more positive, but uneven p orbitals, which aren't counted, often outweigh it.", "The remaining notes are on the crystal's structure and ground state.", "The lowest calculated mixture of competing phases rests on the fitted energy of Cu, with which that metal's compounds are usually off by 0.1 eV for each of its atoms, and seldom by over 0.3. Alloys and other metal-rich compounds of Cu are left out in r²SCAN+U, and one of them might lower the mixture.", "The magnetic order is undecided, since the lowest states are too close to rank with confidence.", "The electrons with a U may settle in several states, and this is the lowest that a search found in this cell."]}, "run_times": {"this_property": ["r²SCAN+U single point with electric field gradients (18 atoms, 192 k-points, spin-polarised): 26 s on 16 vCPUs (AMD EPYC).", "r²SCAN+U single point (18 atoms, 192 k-points, spin-polarised): 29 s on 16 vCPUs (AMD EPYC).", "Together these used 15 vCPU-minutes."]}}